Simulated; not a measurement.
{"formula": "Y2Ir2Cu", "space_group": "C2/c", "property": "relaxed structure and formation energy", "method": {"name": "r²SCAN", "program": "our DFT code", "known_error": "On alloys and other crystals with few anions or none in our tests, it missed measured formation enthalpies by 0.05 eV per atom and volumes by 1.5% on average. Its competing phases and elements may have used any of our builds. Put on one zero, their energies agreed within 0.13 meV per atom in nine of ten, but about one magnetic run in fifty ended in another state."}, "notes": ["A learned potential took the relaxation's first steps, and DFT finished it. No distortion of lower symmetry was looked for, except any that an order of spins or orbitals brings, so the crystal may be unstable against one.", "The values with spin–orbit coupling rest on a further run, with no atom moved. All the others leave it out. In our tests on six compounds, our DFT code and VASP differed by 0.01 eV per atom on average in the coupling's effect on the formation energy.", "The hull is built from a list of measured and predicted phases of these elements, in the same method. Most of those were relaxed by a learned potential and then loosely by DFT, which in a few left the potential's cell as it was.", "In our tests the cohesive energies of 22 transition metals missed by 0.4 eV per atom on average, and a compound carries its elements' errors in proportion.", "The states at the Fermi level are averaged over about 0.1 eV.", "The formation energy is relative to hcp Y (ferromagnetic in r²SCAN, unlike the real metal; the moments lower that metal by about 40 meV per Y atom), fcc Ir and fcc Cu."], "structure": {"cell": {"a": 9.753, "b": 5.355, "c": 7.803, "beta": 106.3}, "sites": [["Y", "8f", 0.1464, 0.1482, 0.1491], ["Ir", "8f", 0.1337, 0.3554, 0.5107], ["Cu", "4e", 0, 0.6496, 0.25]], "relaxed_in": "r²SCAN", "before_relaxation": {"source": "a calculated one from the Alexandria database", "space_group": "C2/c", "cell": {"a": 9.824, "b": 5.398, "c": 7.841, "beta": 106.28}, "sites": [["Y", "8f", 0.1466, 0.1476, 0.1494], ["Ir", "8f", 0.1337, 0.3563, 0.5094], ["Cu", "4e", 0, 0.655, 0.25]]}}, "values": {"formation_energy_eV_per_atom": -0.681, "energy_above_hull_meV_per_atom": 34, "cohesive_energy_eV_per_atom": 5.96, "band_gap_eV": 0.0, "states_at_fermi_level_per_eV_per_atom": 0.46, "unenhanced_sommerfeld_coefficient_mJ_per_K2_per_mol_of_atoms": 1.08, "density_g_per_cm3": 10.63, "volume_Å3_per_atom": 19.56, "magnetic_order": "none", "formation_energy_with_spin_orbit_eV_per_atom": -0.67, "band_gap_with_spin_orbit_eV": 0.0, "states_at_fermi_level_with_spin_orbit_per_eV_per_atom": 0.52, "dimensions_of_bonding": 3, "is_polar": false, "nearest_neighbours_Å": {"Ir–Cu": 2.56, "Y–Ir": 2.86}, "neighbours": {"Y": "6 Ir at 2.86 to 3.18 Å, 4 Cu (2 at 3.23, 1 at 3.24 and 1 at 3.31 Å) and 5 Y at 3.46 to 3.65 Å", "Ir": "2 Cu at 2.56 and 2.61 Å, 2 Ir at 2.58 and 3.00 Å and 6 Y at 2.86 to 3.18 Å", "Cu": "4 Ir (2 at 2.56 and 2 at 2.61 Å) and 8 Y (4 at 3.23, 2 at 3.24 and 2 at 3.31 Å) [distorted icosahedron]"}, "lowest_mixture_of_other_formulas": [{"formula": "YIrCu", "space_group": "Imma", "share_of_atoms": 0.6, "formation_energy_eV_per_atom": -0.601, "structure_is_from": "Alexandria"}, {"formula": "Y4Ir3", "space_group": "R-3m", "share_of_atoms": 0.28, "formation_energy_eV_per_atom": -0.859, "structure_is_from": "Alexandria"}, {"formula": "YIr2", "space_group": "Fd-3m", "share_of_atoms": 0.12, "formation_energy_eV_per_atom": -0.872, "structure_is_from": "the Materials Project"}], "energy_above_that_mixture_meV_per_atom": 25}, "notes_on_the_results": {"notes": ["The crystal lies 34 meV per atom above another structure of this formula, one from Alexandria in space group Immm. That structure has a formation energy of −0.714 eV per atom and 19.5 Å³ per atom, and is listed with 5 atoms in its primitive cell. On its own mesh of k-points, that structure's gap is zero in r²SCAN.", "No lower state came from starting with parallel or opposed spins."]}, "run_times": {"relaxation_and_ground_state": ["The learned potential PET-MAD, first guess at the structure, which DFT may not use (10 atoms): 13 s on 4 vCPUs (AMD EPYC).", "Our DFT code, r²SCAN single point, 2 runs (10 atoms): 21 s (192 k-points, light settings) and 31 s (64 k-points, spin-polarised) on 4 vCPUs (Intel Xeon).", "Our DFT code, r²SCAN single point, 9 runs: from 13 s (10 atoms, 192 k-points, spin-polarised, light settings) to 31 s (20 atoms, 96 k-points, spin-polarised, light settings) on 16 vCPUs (Intel Xeon), summing to 2.8 min.", "Our DFT code, r²SCAN relaxation (10 atoms, 200 k-points, 7 steps): 19 s on 16 vCPUs (Intel Xeon).", "Our DFT code, r²SCAN single point with band energies (10 atoms, 240 k-points, bands at 320 k-points): 23 s on 16 vCPUs (Intel Xeon).", "Our DFT code, r²SCAN single point with density of states (10 atoms, 98 k-points, 784-point k-mesh for the density of states): 12 s on 16 vCPUs (Intel Xeon).", "Our DFT code, r²SCAN+SOC single point with density of states (10 atoms, 98 k-points, 784-point k-mesh for the density of states): 53 s on 16 vCPUs (Intel Xeon).", "Together these used 78 vCPU-minutes."]}}